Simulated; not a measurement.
{"material": "monolayer MoSe₂ on Fe(110)", "family": "contacts to monolayer semiconductors", "design": {"channel": "MoSe2", "contact": "Fe", "face": null}, "system": "monolayer MoSe₂ on Fe(110)", "channel": "MoSe₂", "contact": "Fe", "contact_structure": "bcc", "contact_face": "(110)", "method": "One unstrained sheet on a slab of the contact, relaxed in r²SCAN+rVV10 by our DFT code, with 0.1 eV of Gaussian smearing, from a structure that the learned potential PET-MAD had chosen and relaxed. The free sheet's HSE06 band edges, with spin–orbit shifts from r²SCAN in VASP, are placed by the electrostatic potential at the sheet's innermost atoms. The values are the cells' weighted mean.", "check_against_measurements": {"summary": "Against published spectra of 18 monolayers on clean conductors (such as those of Bruix et al.), hole barriers were 0.20 eV off (root mean square, and 0.64 at worst), and the change from one channel to another 0.13 eV off, while three monolayer transistors' electron barriers (Xing et al. and Liu et al.) were 0.16 to 0.63 eV under the calculated ones. The change from one contact to another is much less sure: in those spectra it was 0.23 eV off, no better than predicting no change (0.20), and in devices, mostly of thicker flakes that were calculated as one sheet, it was 0.34 eV off against 0.42, a gain that rests on one laboratory's series, with only 5 of 14 large calculated changes measured at half their size or more. One more measured contact gave no result, as its relaxation didn't settle. A later comparison, with one spectrum each of MoSSe, WSSe, PtTe₂, phosphorene, arsenene and PbI₂ (such as that of Sakano et al.), was worse: their hole barriers were 0.38 eV off (0.73 for phosphorene), and a change of channel 0.41 eV, against 0.73 for predicting none. Beyond those, only the dichalcogenides of Mo and W, PtSe₂, InSe and GaSe were compared. The other properties, the metallic compounds and most of the other contacts weren't.", "properties": {"electron barrier": {"bar": "missed, with an error of 0.23 eV in a change of contact in spectra, against 0.20 for predicting no change, though it met the bar in devices and, over all the spectra, for a change of channel", "least_change_taken_as_resolved": "0.45 eV"}, "hole barrier": {"bar": "missed, with an error of 0.23 eV in a change of contact in spectra, against 0.20 for predicting no change, though it met the bar in devices and, over all the spectra, for a change of channel", "least_change_taken_as_resolved": "0.45 eV"}}, "failed": {"a barrier's change between two contacts, against spectra": "an error in a change of 0.23 eV, against a bar of 0.40 and 0.20 for predicting no change, though it beat that against devices"}}, "limits": "This is an ideal, clean and static contact to an undoped sheet, unlike a metal that is evaporated straight onto one. The free sheet's edges are moved rigidly, which leaves out the contact's screening of the gap and the mixing of their states. Barriers read from transistors can be far lower. Only pure Fe, Co and Ni have spin, and no charge density wave is looked for. The sheet can shift one thin slab's work function by up to about 0.3 eV.", "caution": "Some of these results are doubtful; see the notes after them.", "definitions": "The electron barrier is the sheet's conduction edge less the Fermi level, and the hole barrier the Fermi level less its valence edge. The spacing is between the two facing planes of atoms. The work of separation parts the two without letting either relax.", "free_sheet": {"structure": "2H", "lattice_A": [3.304, 3.304], "ionisation_energy_eV": 5.622, "electron_affinity_eV": 3.817}, "values": {"electron_barrier_eV": 0.776, "hole_barrier_eV": 1.029, "work_function_of_slab_underside_eV": 4.906, "vacuum_level_change_on_adding_sheet_eV": -0.365, "rigid_work_of_separation_J_per_m2": 1.397, "spacing_between_outer_planes_A": 2.298}, "cells": [{"contact_thickness": "5 planes", "contact_strains": [0.0221, 0.0014], "area_A2": 47.26, "weight": 0.5, "values": {"electron_barrier_eV": 0.782, "hole_barrier_eV": 1.023, "work_function_of_slab_underside_eV": 4.9, "vacuum_level_change_on_adding_sheet_eV": -0.352, "rigid_work_of_separation_J_per_m2": 1.398, "spacing_between_outer_planes_A": 2.298}, "largest_force_eV_per_A": 0.033, "structure_from_learned_potential": {"cell_A": [[0.0, 5.722, 0.0], [-8.259, -2.861, 0.0], [0.0, 0.0, 26.681]], "symbols": ["Mo", "Se", "Se", "Mo", "Se", "Se", "Mo", "Se", "Se", "Mo", "Se", "Se", "Mo", "Se", "Se", "Fe", "Fe", "Fe", "Fe", "Fe", "Fe", "Fe", "Fe", "Fe", "Fe", "Fe", "Fe", "Fe", "Fe", "Fe", "Fe", "Fe", "Fe", "Fe", "Fe", "Fe", "Fe", "Fe", "Fe", "Fe", "Fe", "Fe", "Fe", "Fe", "Fe", "Fe", "Fe", "Fe", "Fe", "Fe", "Fe", "Fe", "Fe", "Fe", "Fe"], "positions_A": [[-7.057, 3.942, 18.012], [-7.086, 5.818, 19.68], [-7.073, 5.856, 16.24], [-3.766, 3.918, 18.041], [-3.769, 5.829, 19.681], [-3.815, 5.807, 16.335], [-5.431, 6.765, 18.04], [-5.43, 8.688, 19.677], [-5.391, 8.673, 16.376], [-0.472, 3.878, 18.007], [-0.475, 5.819, 19.625], [-0.469, 5.819, 16.403], [-2.153, 6.795, 18.002], [-2.117, 8.674, 19.671], [-2.124, 8.707, 16.227], [-6.761, -1.273, 14.106], [-4.575, 0.009, 14.069], [-6.757, 1.288, 14.104], [-0.543, 0.036, 14.096], [-2.659, 1.603, 14.12], [-4.775, 2.877, 14.126], [-0.563, 2.857, 14.072], [-2.646, 4.132, 14.11], [-6.194, 2.861, 12.35], [-4.13, -1.43, 12.35], [-6.194, 0.0, 12.35], [-8.259, 1.43, 12.35], [-2.065, 0.0, 12.35], [-4.13, 1.43, 12.35], [0.0, 1.43, 12.35], [-2.065, 2.861, 12.35], [-6.194, 1.43, 10.49], [-4.13, 2.861, 10.49], [-6.194, -1.43, 10.49], [-8.259, 0.0, 10.49], [-2.065, 4.292, 10.49], [-4.13, 0.0, 10.49], [-8.259, 2.861, 10.49], [-2.065, 1.43, 10.49], [-6.194, 0.0, 8.691], [-4.13, 1.43, 8.691], [-6.194, 2.861, 8.691], [-8.259, -1.43, 8.691], [-2.065, 2.861, 8.691], [-4.13, -1.43, 8.691], [-8.259, 1.43, 8.691], [-2.065, 0.0, 8.691], [-6.194, -1.43, 7.0], [-4.13, 0.0, 7.0], [-6.194, 1.43, 7.0], [-8.259, -2.861, 7.0], [-2.065, 1.43, 7.0], [-4.13, 2.861, 7.0], [-8.259, 0.0, 7.0], [-2.065, 4.292, 7.0]]}, "structure_after_dft": {"cell_A": [[0.0, 5.722, 0.0], [-8.259, -2.861, 0.0], [0.0, 0.0, 26.681]], "symbols": ["Mo", "Se", "Se", "Mo", "Se", "Se", "Mo", "Se", "Se", "Mo", "Se", "Se", "Mo", "Se", "Se", "Fe", "Fe", "Fe", "Fe", "Fe", "Fe", "Fe", "Fe", "Fe", "Fe", "Fe", "Fe", "Fe", "Fe", "Fe", "Fe", "Fe", "Fe", "Fe", "Fe", "Fe", "Fe", "Fe", "Fe", "Fe", "Fe", "Fe", "Fe", "Fe", "Fe", "Fe", "Fe", "Fe", "Fe", "Fe", "Fe", "Fe", "Fe", "Fe", "Fe"], "positions_A": [[-7.051, 3.846, 18.388], [-7.045, 5.752, 20.038], [-7.055, 5.755, 16.663], [-3.751, 3.844, 18.393], [-3.742, 5.753, 20.039], [-3.752, 5.737, 16.714], [-5.392, 6.708, 18.387], [-5.397, 8.614, 20.038], [-5.386, 8.618, 16.66], [-0.431, 3.843, 18.392], [-0.442, 5.752, 20.039], [-0.43, 5.737, 16.712], [-2.092, 6.702, 18.376], [-2.091, 8.609, 20.03], [-2.092, 8.629, 16.636], [-6.187, -1.43, 14.409], [-4.1, 0.002, 14.341], [-6.204, 1.431, 14.412], [-0.034, -0.002, 14.342], [-2.066, 1.436, 14.434], [-4.159, 2.859, 14.363], [0.028, 2.863, 14.36], [-2.067, 4.291, 14.374], [-6.194, 2.861, 12.385], [-4.13, -1.43, 12.385], [-6.194, 0.0, 12.385], [-8.259, 1.43, 12.385], [-2.065, 0.0, 12.385], [-4.13, 1.43, 12.385], [0.0, 1.43, 12.385], [-2.065, 2.861, 12.385], [-6.194, 1.43, 10.384], [-4.13, 2.861, 10.384], [-6.194, -1.43, 10.384], [-8.259, 0.0, 10.384], [-2.065, 4.292, 10.384], [-4.13, 0.0, 10.384], [-8.259, 2.861, 10.384], [-2.065, 1.43, 10.384], [-6.194, 0.0, 8.385], [-4.13, 1.43, 8.385], [-6.194, 2.861, 8.385], [-8.259, -1.43, 8.385], [-2.065, 2.861, 8.385], [-4.13, -1.43, 8.385], [-8.259, 1.43, 8.385], [-2.065, 0.0, 8.385], [-6.194, -1.43, 6.421], [-4.13, 0.0, 6.421], [-6.194, 1.43, 6.421], [-8.259, -2.861, 6.421], [-2.065, 1.43, 6.421], [-4.13, 2.861, 6.421], [-8.259, 0.0, 6.421], [-2.065, 4.292, 6.421]]}}, {"contact_thickness": "6 planes", "contact_strains": [0.0221, 0.0014], "area_A2": 47.26, "weight": 0.5, "values": {"electron_barrier_eV": 0.769, "hole_barrier_eV": 1.036, "work_function_of_slab_underside_eV": 4.912, "vacuum_level_change_on_adding_sheet_eV": -0.379, "rigid_work_of_separation_J_per_m2": 1.396, "spacing_between_outer_planes_A": 2.298}, "largest_force_eV_per_A": 0.033, "structure_from_learned_potential": {"cell_A": [[0.0, 5.722, 0.0], [-8.259, -2.861, 0.0], [0.0, 0.0, 28.47]], "symbols": ["Mo", "Se", "Se", "Mo", "Se", "Se", "Mo", "Se", "Se", "Mo", "Se", "Se", "Mo", "Se", "Se", "Fe", "Fe", "Fe", "Fe", "Fe", "Fe", "Fe", "Fe", "Fe", "Fe", "Fe", "Fe", "Fe", "Fe", "Fe", "Fe", "Fe", "Fe", "Fe", "Fe", "Fe", "Fe", "Fe", "Fe", "Fe", "Fe", "Fe", "Fe", "Fe", "Fe", "Fe", "Fe", "Fe", "Fe", "Fe", "Fe", "Fe", "Fe", "Fe", "Fe", "Fe", "Fe", "Fe", "Fe", "Fe", "Fe", "Fe", "Fe"], "positions_A": [[-9.969, 2.493, 19.829], [-9.971, 4.404, 21.47], [-10.02, 4.381, 18.122], [-6.676, 2.452, 19.795], [-6.68, 4.393, 21.412], [-6.673, 4.393, 18.191], [-8.357, 5.37, 19.789], [-8.321, 7.248, 21.46], [-8.328, 7.282, 18.014], [-3.375, 2.479, 19.829], [-3.374, 4.403, 21.466], [-3.336, 4.386, 18.166], [-5.002, 5.379, 19.801], [-5.03, 7.254, 21.468], [-5.017, 7.292, 18.03], [-6.752, -1.391, 15.886], [-4.713, 0.164, 15.896], [-6.774, 1.424, 15.862], [-0.596, -0.161, 15.899], [-2.525, 1.438, 15.859], [-4.708, 2.716, 15.894], [-0.613, 3.037, 15.911], [-2.727, 4.313, 15.917], [-6.194, 2.861, 14.132], [-4.13, -1.43, 14.132], [-6.194, 0.0, 14.132], [-8.259, 1.43, 14.132], [-2.065, 0.0, 14.132], [-4.13, 1.43, 14.132], [0.0, 1.43, 14.132], [-2.065, 2.861, 14.132], [-6.194, 1.43, 12.297], [-4.13, 2.861, 12.297], [-6.194, -1.43, 12.297], [-8.259, 0.0, 12.297], [-2.065, 4.292, 12.297], [-4.13, 0.0, 12.297], [-8.259, 2.861, 12.297], [-2.065, 1.43, 12.297], [-6.194, 0.0, 10.495], [-4.13, 1.43, 10.495], [-6.194, 2.861, 10.495], [-8.259, -1.43, 10.495], [-2.065, 2.861, 10.495], [-4.13, -1.43, 10.495], [-8.259, 1.43, 10.495], [-2.065, 0.0, 10.495], [-6.194, -1.43, 8.694], [-4.13, 0.0, 8.694], [-6.194, 1.43, 8.694], [-8.259, -2.861, 8.694], [-2.065, 1.43, 8.694], [-4.13, 2.861, 8.694], [-8.259, 0.0, 8.694], [-2.065, 4.292, 8.694], [-6.194, 2.861, 7.0], [-4.13, -1.43, 7.0], [-6.194, 0.0, 7.0], [-8.259, 1.43, 7.0], [-2.065, 0.0, 7.0], [-4.13, 1.43, 7.0], [-8.259, -1.43, 7.0], [-2.065, 2.861, 7.0]]}, "structure_after_dft": {"cell_A": [[0.0, 5.722, 0.0], [-8.259, -2.861, 0.0], [0.0, 0.0, 28.47]], "symbols": ["Mo", "Se", "Se", "Mo", "Se", "Se", "Mo", "Se", "Se", "Mo", "Se", "Se", "Mo", "Se", "Se", "Fe", "Fe", "Fe", "Fe", "Fe", "Fe", "Fe", "Fe", "Fe", "Fe", "Fe", "Fe", "Fe", "Fe", "Fe", "Fe", "Fe", "Fe", "Fe", "Fe", "Fe", "Fe", "Fe", "Fe", "Fe", "Fe", "Fe", "Fe", "Fe", "Fe", "Fe", "Fe", "Fe", "Fe", "Fe", "Fe", "Fe", "Fe", "Fe", "Fe", "Fe", "Fe", "Fe", "Fe", "Fe", "Fe", "Fe", "Fe"], "positions_A": [[-9.974, 2.413, 20.286], [-9.965, 4.322, 21.933], [-9.974, 4.306, 18.607], [-6.654, 2.412, 20.286], [-6.665, 4.321, 21.933], [-6.654, 4.307, 18.605], [-8.316, 5.27, 20.27], [-8.315, 7.178, 21.924], [-8.317, 7.197, 18.529], [-3.356, 2.415, 20.279], [-3.36, 4.32, 21.931], [-3.35, 4.326, 18.55], [-5.015, 5.276, 20.281], [-5.009, 7.182, 21.931], [-5.018, 7.184, 18.56], [-6.228, -1.429, 16.235], [-4.122, -0.001, 16.299], [-6.165, 1.433, 16.251], [-0.005, -0.003, 16.266], [-2.039, 1.431, 16.231], [-4.141, 2.86, 16.305], [-0.001, 2.863, 16.326], [-2.095, 4.293, 16.261], [-6.194, 2.861, 14.273], [-4.13, -1.43, 14.273], [-6.194, 0.0, 14.273], [-8.259, 1.43, 14.273], [-2.065, 0.0, 14.273], [-4.13, 1.43, 14.273], [0.0, 1.43, 14.273], [-2.065, 2.861, 14.273], [-6.194, 1.43, 12.268], [-4.13, 2.861, 12.268], [-6.194, -1.43, 12.268], [-8.259, 0.0, 12.268], [-2.065, 4.292, 12.268], [-4.13, 0.0, 12.268], [-8.259, 2.861, 12.268], [-2.065, 1.43, 12.268], [-6.194, 0.0, 10.268], [-4.13, 1.43, 10.268], [-6.194, 2.861, 10.268], [-8.259, -1.43, 10.268], [-2.065, 2.861, 10.268], [-4.13, -1.43, 10.268], [-8.259, 1.43, 10.268], [-2.065, 0.0, 10.268], [-6.194, -1.43, 8.264], [-4.13, 0.0, 8.264], [-6.194, 1.43, 8.264], [-8.259, -2.861, 8.264], [-2.065, 1.43, 8.264], [-4.13, 2.861, 8.264], [-8.259, 0.0, 8.264], [-2.065, 4.292, 8.264], [-6.194, 2.861, 6.299], [-4.13, -1.43, 6.299], [-6.194, 0.0, 6.299], [-8.259, 1.43, 6.299], [-2.065, 0.0, 6.299], [-4.13, 1.43, 6.299], [-8.259, -1.43, 6.299], [-2.065, 2.861, 6.299]]}}], "notes_on_the_results": {"notes": ["the sheet is chemically bound, by over 1 J/m², so mixed states may lie in its gap, and the barriers only say where the free sheet's edges would lie"]}, "run_times": ["starting structure from the learned potential PET-MAD, 2 runs (55 to 63 atoms): 46 to 47 s each on 16 vCPUs (AMD EPYC).", "r²SCAN+rVV10 relaxation in our DFT code, 2 runs (55 to 63 atoms): 667 to 1,068 s each on 60 vCPUs (AMD EPYC).", "r²SCAN+rVV10 single point in our DFT code, 2 runs (55 to 63 atoms): 557 to 806 s each on 60 vCPUs (AMD EPYC).", "r²SCAN+rVV10 single points on the whole and its two parts in our DFT code, 2 runs (55 to 63 atoms): 189 to 479 s each on 60 vCPUs (AMD EPYC)."]}